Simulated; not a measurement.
{"formula": "Ru2Al3", "space_group": "I4/mmm", "property": "relaxed structure and formation energy", "method": {"name": "r²SCAN", "program": "dft", "known_error": "On alloys and other crystals with few anions or none in our tests, it missed measured formation enthalpies by 0.05 eV per atom and volumes by 1.5% on average."}, "notes": ["A learned potential took the relaxation's first steps, and DFT finished it. No distortion of lower symmetry was looked for, except any that an order of spins or orbitals brings, so the crystal may be unstable against one.", "The hull is built from a list of measured and predicted phases of these elements, in the same method. Most of those were relaxed by a learned potential and then loosely by DFT, which in a few left the potential's cell as it was.", "In our tests the cohesive energies of 22 transition metals missed by 0.4 eV per atom on average, and a compound carries its elements' errors in proportion.", "The states at the Fermi level are averaged over about 0.1 eV.", "A label such as Al1 counts that element's sites, in the structure's order.", "The formation energy is relative to hcp Ru and fcc Al."], "structure": {"cell": {"a": 3.077, "c": 14.282}, "sites": [["Ru", "4e", 0, 0, 0.3942], ["Al", "2a", 0, 0, 0], ["Al", "4e", 0, 0, 0.1939]], "relaxed_in": "r²SCAN", "before_relaxation": {"source": "a calculated one from the Materials Project", "space_group": "I4/mmm", "cell": {"a": 3.078, "c": 14.286}, "sites": [["Ru", "4e", 0, 0, 0.3941], ["Al", "2a", 0, 0, 0], ["Al", "4e", 0, 0, 0.1938]]}}, "values": {"formation_energy_eV_per_atom": -0.766, "energy_above_hull_meV_per_atom": 0, "cohesive_energy_eV_per_atom": 5.44, "band_gap_eV": 0.0, "states_at_fermi_level_per_eV_per_atom": 0.23, "unenhanced_sommerfeld_coefficient_mJ_per_K2_per_mol_of_atoms": 0.55, "density_g_per_cm3": 6.95, "volume_Å3_per_atom": 13.52, "magnetic_order": "none", "dimensions_of_bonding": 3, "is_polar": false, "nearest_neighbours_Å": {"Ru–Al": 2.51}, "neighbours": {"Ru": "9 Al (4 at 2.51, 4 at 2.65 and 1 at 2.86 Å) and 5 Ru (1 at 3.02 and 4 at 3.08 Å)", "Al1": "8 Ru at 2.65 Å and 6 Al (2 at 2.77 and 4 at 3.08 Å)", "Al2": "5 Ru (4 at 2.51 and 1 at 2.86 Å) and 5 Al (4 at 2.70 and 1 at 2.77 Å)"}, "lowest_mixture_of_other_formulas": [{"formula": "RuAl2", "space_group": "Fddd", "share_of_atoms": 0.6, "formation_energy_eV_per_atom": -0.769, "structure_is_from": "the Materials Project"}, {"formula": "RuAl", "space_group": "Pm-3m", "share_of_atoms": 0.4, "formation_energy_eV_per_atom": -0.712, "structure_is_from": "the Materials Project"}], "energy_above_that_mixture_meV_per_atom": -20}, "notes_on_the_results": {"notes": ["Learned potentials relaxed some other structures of this formula and put them higher, and DFT didn't calculate them. The nearest is in space group P-3m1, and is estimated to lie about 290 meV per atom higher.", "The relaxed crystal is itself among the listed phases, one from the Materials Project, and the Materials Project or the COD lists a sample in its space group.", "No lower state came from starting with parallel spins."]}, "run_times": {"relaxation_and_ground_state": ["r²SCAN single point, 5 runs (5 atoms): from 2 s (512 k-points, light settings) to 9 s (512 k-points, spin-polarised, light settings) on 4 vCPUs (Intel Xeon), summing to 29 s.", "r²SCAN relaxation (5 atoms, 576 k-points, 5 steps): 10 s on 4 vCPUs (Intel Xeon).", "r²SCAN relaxation (5 atoms, 1,600 k-points, 4 steps): 27 s on 16 vCPUs (Intel Xeon).", "r²SCAN single point with band energies (5 atoms, 675 k-points, bands at 283 k-points): 7 s on 4 vCPUs (Intel Xeon).", "Together these used 10 vCPU-minutes."]}}